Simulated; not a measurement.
{"material": "amorphous SiO₂/largely crystalline HfO₂ with an oxide layer of Ga, at 10.9×10¹⁴ cations/cm²", "family": "thinner and thicker dipole layers between amorphous silica and largely crystalline hafnia", "design": {"dopant": "Ga", "codopant": null, "share": 50, "cations": 12}, "added_cations_1e14_per_cm2": {"Ga": 10.88}, "method": "Learned potentials made this structure. NEP89 quenched the two films, and PET-MAD relaxed them, and then, with every mass set to 25 u, melted the middle of the stack at 5000 K, held it at 3200 K for 4.5 ps, cooled it to 1400 K in 9 ps and then to 100 K, and relaxed it. r²SCAN at 500 eV (PAW, Γ point, dipole correction) then relaxed it for up to 12 steps, towards 0.12 eV/Å. Atoms tagged 0 stayed where the potentials put them, and those tagged 2 moved as one body. The undoped stacks' and crystalline oxides' values were calculated beforehand in the DFT code, with the same PAW files. A threshold shift is the vacuum step of a blank, which is the same stack with a layer of HfO₂, less this stack's. The blank's layer has as many cations as this one. What HSE06 adds to the blank is taken from a blank with eight. No cell was tested for whether bonds still join the silica to the hafnia.", "check_against_measurements": "At this dose the method failed its check. With La, Al and Y, mean shifts from the blank were 0.37 V off, where predicting no shift gives 0.29, though the three came out in the measured order. From the stack with no layer, which wasn't the check's zero, they were 0.20 V off. The measured values were interpolated or scaled from other doses, and the other elements and quantities are unchecked at this one. No measured shift was compared for Ga.", "limits": "There is no silicon channel, gate metal or fixed charge, and the layer was put at the interface by hand. The potentials have no explicit long-range electrostatics. PET-MAD's energies favour large dipoles more than r²SCAN's do, so it probably exaggerates differences between layers. The slab's free faces can set its gap. The melt's height is fixed by an assumed volume for each oxide, which the added thickness mostly repeats.", "note": "This is one small glass. Its step scatters from glass to glass by 0.6 to 1.2 V, depending on the layer, so only the mean of many is a prediction. A state's shares are as the DFT code divides it among the atoms, and another division would give other shares.", "zero_of_the_shifts": "The blank only adds HfO₂ to HfO₂, which should shift nothing, yet its vacuum step lies 0.41 ± 0.05 V from that of the stack with no layer, for an unknown cause. So the zero of these shifts is unsure by about that much, and those from the blank were mostly more negative than the measured ones.", "threshold_shift_of_all_cells_V": {"mean": 0.132, "standard_error": 0.076, "cells": 128, "mean_from_the_stack_with_no_layer": 0.542}, "r2SCAN": {"vacuum_step_hafnia_less_silica_eV": -3.19, "slab_gap_eV": 2.876, "highest_filled_state_shares": {"Si": 0.03, "O": 0.96, "Hf": 0.0, "Ga": 0.01}, "lowest_empty_state_shares": {"Si": 0.0, "O": 0.4, "Hf": 0.6, "Ga": 0.0}, "threshold_shift_V": 1.586, "largest_force_left_eV_per_angstrom": 0.103, "dopants": {"Ga": {"effective_coordination_number": 4.26, "oxygen_bond_angstrom": 1.87, "share_of_its_oxygens_on_Si": 0.3, "share_of_its_oxygens_on_Hf": 0.61}}, "Si_O_Si_bridges": 42, "oxygens_on_one_Si": 12, "O_O_bonds": 0}, "structure_from_the_learned_potentials": {"cell_angstrom": [10.5, 10.5, 30.0], "elements": "Si Si Si O Si O Si O O O O Si Si Si Si O O Si O Si Si O O Si O Si O O Si O O Si O Si O Si Si O Si Si Si O O O O O O O O Si O O O O Si O O O O O O O O O O O O O O O O O O Hf Hf O O O O O O O O O Hf O O O O O O O O Hf O O O Hf O Hf O O Hf O Hf Hf Hf O O O Hf O O Hf Hf O O Hf O O Hf Hf O O O Hf Hf O O Hf Hf O Hf O O O O Hf Hf O O Hf O O O Ga O Ga Ga O Ga O O O O Ga Ga O Ga O O O O O Ga Ga Ga Ga O O O Ga O O", "tags": "101111000111011101011101101001101000010001110000010101001001000001010111211112112111222122212111221211221122222222112222112121111211212112121221111111111111111111111111111111", "positions_angstrom": [[3.744, 5.95, 11.335], [4.583, 10.281, 6.38], [7.145, 7.721, 11.016], [9.981, 5.595, 16.994], [1.866, 9.958, 10.658], [8.484, 3.906, 10.297], [7.96, 3.932, 8.766], [3.571, 0.845, 5.622], [2.392, 4.998, 7.884], [5.421, 2.49, 11.746], [6.231, 6.906, 9.917], [9.83, 5.003, 15.424], [2.43, 1.911, 6.139], [4.552, 8.754, 12.028], [4.464, 3.206, 10.678], [2.745, 0.58, 9.88], [4.439, 0.126, 7.983], [1.876, 3.819, 12.119], [9.932, 1.533, 7.638], [9.271, 3.646, 11.688], [9.674, 0.619, 11.542], [4.404, 7.128, 12.204], [4.771, 2.489, 9.16], [2.293, 2.423, 14.943], [4.776, 4.796, 10.794], [3.667, 1.329, 8.784], [3.127, 6.524, 9.96], [2.744, 3.464, 5.711], [8.448, 7.494, 6.937], [0.772, 0.274, 11.566], [1.946, 2.869, 13.423], [3.612, 7.319, 6.667], [2.633, 5.252, 12.316], [7.721, 10.218, 6.198], [0.664, 5.128, 6.018], [2.115, 6.365, 8.715], [6.062, 6.389, 8.405], [9.454, 2.114, 12.096], [2.249, 4.91, 6.259], [8.604, 1.15, 8.492], [9.87, 1.815, 6.034], [2.827, 3.095, 10.97], [0.792, 8.963, 9.88], [8.777, 7.948, 10.574], [9.361, 3.34, 5.697], [0.924, 1.578, 5.57], [7.606, 2.42, 8.307], [9.434, 7.773, 8.214], [8.337, 8.736, 5.896], [10.153, 7.795, 9.63], [4.711, 6.505, 7.545], [4.577, 9.58, 13.402], [7.852, 10.403, 7.811], [6.04, 8.961, 11.299], [9.651, 4.77, 6.44], [9.295, 4.494, 8.013], [0.634, 6.467, 9.452], [6.132, 10.405, 5.853], [3.072, 6.178, 5.611], [8.11, 4.083, 12.771], [4.128, 8.732, 6.081], [7.008, 7.414, 7.63], [8.808, 6.131, 6.106], [6.715, 4.896, 8.395], [2.352, 7.602, 7.676], [1.072, 1.942, 15.889], [8.712, 0.802, 5.455], [3.084, 9.13, 11.351], [2.51, 1.845, 7.766], [9.045, 0.692, 10.007], [7.275, 6.896, 12.347], [0.316, 4.183, 11.709], [8.672, 1.655, 24.472], [3.259, 6.952, 20.408], [8.399, 10.467, 20.441], [6.96, 6.743, 18.867], [1.46, 7.269, 15.757], [8.642, 3.406, 22.517], [3.481, 1.336, 14.862], [7.324, 5.098, 20.666], [0.987, 8.641, 24.545], [4.623, 8.569, 20.91], [4.169, 9.326, 16.278], [9.809, 4.912, 20.647], [4.796, 5.144, 23.002], [8.675, 8.648, 24.481], [8.639, 10.395, 22.525], [9.751, 10.368, 18.771], [5.916, 3.397, 22.705], [3.426, 1.648, 24.484], [8.645, 6.906, 22.516], [4.243, 1.68, 20.783], [0.672, 6.9, 22.716], [3.165, 3.6, 20.421], [5.363, 1.614, 17.039], [7.275, 0.277, 18.719], [3.427, 8.639, 24.472], [7.386, 6.897, 24.098], [1.383, 8.538, 17.917], [10.052, 5.152, 23.003], [4.379, 3.376, 18.835], [3.134, 3.662, 15.777], [7.38, 3.401, 24.098], [3.393, 6.877, 22.524], [8.506, 6.857, 20.32], [3.329, 10.248, 20.467], [10.052, 8.647, 23.014], [3.386, 10.4, 22.527], [3.387, 3.388, 22.518], [3.425, 5.135, 24.478], [10.052, 1.649, 23.01], [0.985, 1.65, 24.54], [0.982, 5.149, 24.536], [7.383, 10.399, 24.106], [5.94, 8.629, 18.944], [2.018, 5.381, 20.376], [0.664, 3.399, 22.719], [2.137, 10.395, 24.115], [6.236, 8.645, 24.529], [0.665, 10.396, 22.732], [8.346, 3.334, 20.426], [5.941, 5.033, 19.074], [6.231, 5.148, 24.527], [4.257, 7.327, 18.606], [8.672, 5.156, 24.468], [0.527, 4.955, 18.834], [5.762, 1.6, 19.075], [7.152, 1.633, 20.784], [1.626, 0.334, 19.632], [2.135, 6.891, 24.108], [3.064, 7.886, 16.873], [9.82, 8.787, 20.895], [4.795, 1.649, 23.007], [7.361, 8.68, 20.403], [6.233, 1.654, 24.531], [4.684, 10.296, 19.014], [10.09, 6.949, 19.057], [4.803, 8.643, 23.005], [5.023, 0.106, 14.983], [5.911, 10.398, 22.721], [7.0, 3.332, 18.884], [2.136, 3.395, 24.106], [5.918, 6.893, 22.707], [4.591, 5.211, 20.723], [9.236, 8.56, 16.427], [8.478, 10.095, 17.325], [2.086, 8.528, 20.553], [8.071, 0.429, 14.184], [0.07, 7.442, 16.992], [6.762, 6.684, 15.159], [9.847, 2.328, 16.366], [1.533, 3.108, 19.473], [2.074, 5.561, 17.749], [5.535, 4.747, 17.034], [6.59, 1.555, 14.141], [5.363, 5.6, 15.411], [2.172, 5.426, 15.836], [6.906, 8.883, 17.277], [7.568, 8.139, 15.692], [3.767, 6.399, 15.606], [8.83, 0.822, 15.976], [9.858, 2.882, 18.274], [0.832, 4.622, 14.968], [5.958, 4.609, 13.995], [0.385, 1.63, 19.266], [6.444, 3.064, 13.125], [7.577, 5.734, 13.636], [0.592, 9.056, 19.501], [9.168, 6.11, 14.488], [9.775, 1.676, 20.822], [8.906, 10.284, 12.702], [4.517, 3.194, 16.885], [8.962, 3.647, 15.537], [6.968, 9.618, 14.817]]}, "structure_after_r2SCAN": {"cell_angstrom": [10.5, 10.5, 30.0], "elements": "Si Si Si O Si O Si O O O O Si Si Si Si O O Si O Si Si O O Si O Si O O Si O O Si O Si O Si Si O Si Si Si O O O O O O O O Si O O O O Si O O O O O O O O O O O O O O O O O O Hf Hf O O O O O O O O O Hf O O O O O O O O Hf O O O Hf O Hf O O Hf O Hf Hf Hf O O O Hf O O Hf Hf O O Hf O O Hf Hf O O O Hf Hf O O Hf Hf O Hf O O O O Hf Hf O O Hf O O O Ga O Ga Ga O Ga O O O O Ga Ga O Ga O O O O O Ga Ga Ga Ga O O O Ga O O", "tags": "101111000111011101011101101001101000010001110000010101001001000001010111211112112111222122212111221211221122222222112222112121111211212112121221111111111111111111111111111111", "positions_angstrom": [[3.759, 5.928, 11.336], [4.583, 10.281, 6.38], [7.158, 7.76, 10.978], [10.133, 5.611, 16.85], [1.879, 9.962, 10.647], [8.505, 3.88, 10.291], [7.96, 3.932, 8.766], [3.571, 0.845, 5.622], [2.392, 4.998, 7.884], [5.494, 2.464, 11.694], [6.257, 6.883, 9.925], [9.924, 5.052, 15.287], [2.43, 1.911, 6.139], [4.563, 8.744, 11.976], [4.506, 3.194, 10.66], [2.765, 0.581, 9.888], [4.439, 0.126, 7.983], [1.928, 3.772, 12.105], [9.932, 1.533, 7.638], [9.322, 3.606, 11.652], [9.701, 0.597, 11.504], [4.417, 7.122, 12.19], [4.771, 2.489, 9.16], [2.384, 2.393, 14.906], [4.808, 4.784, 10.816], [3.667, 1.329, 8.784], [3.128, 6.489, 9.966], [2.744, 3.464, 5.711], [8.448, 7.494, 6.937], [0.805, 0.308, 11.552], [1.994, 2.78, 13.386], [3.612, 7.319, 6.667], [2.668, 5.212, 12.341], [7.721, 10.218, 6.198], [0.664, 5.128, 6.018], [2.115, 6.365, 8.715], [6.062, 6.389, 8.405], [9.417, 2.074, 12.118], [2.249, 4.91, 6.259], [8.604, 1.15, 8.492], [9.87, 1.815, 6.034], [2.878, 3.074, 10.962], [0.789, 8.986, 9.873], [8.787, 7.972, 10.557], [9.361, 3.34, 5.697], [0.924, 1.578, 5.57], [7.606, 2.42, 8.307], [9.434, 7.773, 8.214], [8.337, 8.736, 5.896], [10.162, 7.81, 9.618], [4.711, 6.505, 7.545], [4.625, 9.57, 13.354], [7.852, 10.403, 7.811], [6.028, 8.983, 11.224], [9.651, 4.77, 6.44], [9.295, 4.494, 8.013], [0.641, 6.481, 9.465], [6.132, 10.405, 5.853], [3.072, 6.178, 5.611], [8.2, 4.11, 12.745], [4.128, 8.732, 6.081], [7.008, 7.414, 7.63], [8.808, 6.131, 6.106], [6.715, 4.896, 8.395], [2.352, 7.602, 7.676], [1.171, 2.007, 15.919], [8.712, 0.802, 5.455], [3.084, 9.118, 11.34], [2.51, 1.845, 7.766], [9.066, 0.694, 9.992], [7.291, 7.013, 12.361], [0.374, 4.099, 11.669], [8.944, 1.646, 24.252], [3.494, 6.938, 20.202], [8.64, 10.466, 20.22], [7.145, 6.719, 18.693], [1.596, 7.28, 15.574], [8.913, 3.397, 22.298], [3.553, 1.292, 14.89], [7.587, 5.058, 20.428], [1.259, 8.632, 24.326], [4.876, 8.552, 20.702], [4.414, 9.28, 16.223], [10.072, 4.925, 20.485], [5.068, 5.134, 22.782], [8.947, 8.639, 24.262], [8.911, 10.386, 22.306], [9.996, 10.422, 18.552], [6.188, 3.388, 22.486], [3.698, 1.639, 24.264], [8.916, 6.896, 22.297], [4.504, 1.67, 20.582], [0.943, 6.891, 22.497], [3.386, 3.59, 20.209], [5.552, 1.615, 16.853], [7.513, 0.293, 18.502], [3.699, 8.63, 24.252], [7.657, 6.888, 23.878], [1.568, 8.553, 17.739], [10.323, 5.143, 22.784], [4.579, 3.355, 18.638], [3.241, 3.677, 15.636], [7.652, 3.392, 23.878], [3.664, 6.868, 22.304], [8.703, 6.84, 20.115], [3.59, 10.24, 20.258], [10.324, 8.638, 22.795], [3.658, 10.391, 22.308], [3.659, 3.379, 22.298], [3.697, 5.126, 24.258], [10.324, 1.64, 22.79], [1.257, 1.64, 24.321], [1.254, 5.14, 24.316], [7.655, 10.39, 23.886], [6.155, 8.594, 18.718], [2.264, 5.368, 20.164], [0.936, 3.39, 22.5], [2.408, 10.386, 23.896], [6.508, 8.636, 24.31], [0.937, 10.387, 22.512], [8.624, 3.313, 20.162], [6.16, 4.996, 18.858], [6.502, 5.139, 24.308], [4.45, 7.302, 18.41], [8.944, 5.147, 24.249], [0.726, 4.967, 18.644], [5.994, 1.593, 18.858], [7.427, 1.639, 20.58], [1.872, 0.356, 19.472], [2.407, 6.882, 23.889], [3.224, 7.861, 16.704], [10.086, 8.822, 20.682], [5.067, 1.64, 22.788], [7.606, 8.685, 20.176], [6.505, 1.645, 24.311], [4.933, 10.288, 18.82], [10.266, 6.943, 18.866], [5.075, 8.634, 22.786], [5.156, 0.1, 14.891], [6.183, 10.389, 22.502], [7.215, 3.308, 18.66], [2.408, 3.386, 23.887], [6.189, 6.884, 22.488], [4.835, 5.186, 20.523], [9.472, 8.614, 16.174], [8.689, 10.092, 17.114], [2.34, 8.524, 20.35], [8.156, 0.462, 14.063], [0.236, 7.466, 16.819], [6.874, 6.684, 15.088], [9.917, 2.394, 16.246], [1.77, 3.102, 19.222], [2.238, 5.596, 17.542], [5.678, 4.733, 16.85], [6.674, 1.576, 14.059], [5.461, 5.619, 15.252], [2.278, 5.45, 15.609], [7.198, 8.817, 17.123], [7.802, 8.12, 15.469], [3.879, 6.413, 15.408], [8.958, 0.878, 15.815], [9.977, 2.966, 18.21], [0.902, 4.649, 14.786], [6.003, 4.625, 13.845], [0.618, 1.64, 19.045], [6.534, 3.075, 13.03], [7.649, 5.759, 13.534], [0.852, 9.125, 19.318], [9.249, 6.192, 14.395], [10.054, 1.655, 20.631], [8.943, 10.209, 12.623], [4.669, 3.177, 16.676], [9.029, 3.714, 15.436], [7.088, 9.633, 14.73]]}, "run_times": ["melt and quench of 2 cells with the learned potential PET-MAD, 64 runs (174 atoms): 2,351 to 6,699 s each on 4 vCPUs (AMD EPYC, Intel Xeon).", "r²SCAN relaxation, 128 runs (174 atoms): 99 to 1,350 s each on 16 vCPUs (AMD EPYC, Intel Xeon).", "HSE06 single point, 4 runs (174 atoms): 418 to 975 s each on 16 vCPUs (AMD EPYC, Intel Xeon)."]}